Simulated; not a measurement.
{"formula": "Nb4Zn", "space_group": "C2/m", "property": "Bader charges", "method": {"name": "r²SCAN, with Bader's analysis of the density", "program": "our DFT code", "known_error": "In our tests on over 100 crystals, our DFT code's and VASP's mean charges of an element differed by 0.01 e in the median, and by about 0.3 e at most, in perchlorates, where our DFT code's match a calculation with all the electrons."}, "notes": ["A Bader charge is not an oxidation state: in a salt it's usually smaller, and in an alloy it also counts how the atoms share the space.", "Our own script averages the atoms' charges, and gives any maximum of the density on a bond between two like atoms of a non-metal or metalloid to those atoms.", "Electrons between the atoms, as in an electride, count as an atom's unless the density has a maximum there."], "values": {"mean_charges_e": {"Nb": 0.12, "Zn": -0.49}, "mean_basin_volumes_Å3": {"Nb": 17.6, "Zn": 16.4}}, "structure": {"cell": {"a": 13.612, "b": 4.718, "c": 2.726, "beta": 97.06}, "sites": [["Nb", "4i", 0.2021, 0, 0.8157], ["Nb", "4i", 0.4015, 0, 0.5961], ["Zn", "2a", 0, 0, 0]], "relaxed_in": "r²SCAN", "starting_structure": "a calculated one from the Alexandria database"}, "ground_state": {"method": "r²SCAN", "program": "our DFT code", "energy_above_hull_meV_per_atom": 100, "magnetic_order": "none"}, "run_times": {"this_property": ["Our DFT code, r²SCAN single point with Bader charges (5 atoms, 1,080 k-points): 40 s on 4 vCPUs (Intel Xeon)."]}}